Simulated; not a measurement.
{"formula": "LaRh2Ge2", "space_group": "I4/mmm", "property": "surface energy and work function", "of": {"face": "(1 0 3)", "termination": "Rh, with Ge at 0.37 Å beneath it as cut"}, "method": {"name": "r²SCAN on a slab", "program": "dft", "known_error": "In our r²SCAN tests, work functions were 0.2 eV too low on average and up to 0.7 (37 faces of 16 crystals), and five elements' mean surface energies within 21% of measurement; compounds' are untested."}, "notes": ["The surface stress is rough: in our test on one face of a metal, it went from 0.8 to 1.9 N/m with the mesh and the thickness.", "The slab is bare and stoichiometric. A learned potential (PET-OMat) chose its cut and starting positions, from which r²SCAN relaxed it. A reconstruction may have been missed, and no other thickness was tried."], "caution": "The crystal's structure or ground state is in some doubt; see the notes after the results.", "values": {"surface_energy_J_per_m2": 1.17, "work_function_eV": 3.93, "tensile_surface_stress_averaged_over_directions_N_per_m": -0.5, "outer_atoms_move_out_from_slab_middle_A": {"Rh": -0.45}}, "structure": {"cell": {"a": 4.19, "c": 10.648}, "sites": [["La", "2a", 0, 0, 0], ["Rh", "4d", 0, 0.5, 0.25], ["Ge", "4e", 0, 0, 0.3714]], "relaxed_in": "r²SCAN", "starting_structure": "a calculated one from the Materials Project", "slab": {"atoms": 30, "thickness_A": 16.2, "surface_cell": {"a": 4.19, "b": 8.5, "gamma": 104.3}}}, "ground_state": {"method": "r²SCAN", "program": "dft", "energy_above_hull_meV_per_atom": 0, "magnetic_order": "none"}, "notes_on_the_results": {"notes": ["The cut breaks 17.4 La–Rh (3.39 Å), 11.6 La–Ge (3.26 Å), 5.8 Rh–Ge (2.46 Å), 5.8 Rh–Rh (2.96 Å) and 2.9 Ge–Ge (2.74 Å) bonds per nm², for the two new faces together.", "The remaining notes are on the crystal's structure and ground state.", "Learned potentials relaxed some other structures of this formula and put them higher, and DFT didn't calculate them, so one may still be lower."]}, "run_times": {"this_property": ["The learned potential PET-OMat, first guess at the structure, which DFT may not use (5 atoms): 9 s on 4 vCPUs (AMD EPYC).", "The learned potential PET-OMat, screening and relaxations of candidate slabs, 3 runs (at most 112 atoms): from 37 s (1 face) to 2.6 min (13 faces) on 16 vCPUs (AMD EPYC), summing to 4.0 min.", "r²SCAN relaxation in a fixed cell, 5 runs (cell with vacuum): from 16 s (15 atoms, 81 k-points, 5 steps) to 86 s (40 atoms, 36 k-points, 6 steps) on 16 vCPUs (AMD EPYC), summing to 4.7 min.", "r²SCAN single point, 4 runs: from 14 s (5 atoms, 13×13×13 k-mesh) to 76 s (5 atoms, 2,184 k-points) on 4 vCPUs (AMD EPYC), summing to 3.2 min.", "r²SCAN single point, 6 runs: from 22 s (10 atoms, 1,300 k-points) to 62 s (30 atoms, 91 k-points, cell with vacuum) on 16 vCPUs (AMD EPYC), summing to 4.5 min.", "Together these used 3.8 vCPU-hours.", "These runs were for 5 cuts of its faces together."]}}